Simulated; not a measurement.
{"formula": "CaNb2F12", "space_group": "C2", "property": "band gap under pressure", "method": {"name": "r²SCAN+rVV10, from cells of slightly less and more volume with the shape and atoms relaxed, at 0 K", "program": "dft", "known_error": "In our tests of r²SCAN on nine mostly stiff crystals without moments, the gap's dE/d ln V was on average 1.0 eV from the measured one and its dE/dP 7 meV per GPa, though a soft crystal's error per GPa can be many times that."}, "notes": ["Its molecules, chains or layers are only weakly bound to one another, so the modulus, and any slope per GPa, is rough.", "The remaining notes are on the crystal's structure and ground state.", "The gap of a halide in r²SCAN+rVV10 is typically 25 to 35% too narrow, by our tests."], "structure": {"cell": {"a": 5.071, "b": 8.723, "c": 9.766, "beta": 100.72}, "sites": [["Ca", "2a", 0, 0, 0], ["Nb", "4c", 0.0998, 0.6659, 0.2802], ["F", "4c", 0.0938, 0.8156, 0.8551], ["F", "4c", 0.1008, 0.5186, 0.8548], ["F", "4c", 0.153, 0.1639, 0.8545], ["F", "4c", 0.1852, 0.6653, 0.6256], ["F", "4c", 0.2081, 0.0067, 0.6257], ["F", "4c", 0.2106, 0.3259, 0.6254]], "relaxed_in": "r²SCAN+rVV10", "starting_structure": "a guess, made by putting other elements into another crystal's structure, and relaxing or resizing it with learned potentials"}, "values": {"gap_slope_with_pressure_meV_per_GPa": -63.4, "gap_slope_with_log_volume_eV": 1.12, "least_direct_gap_slope_with_log_volume_eV": 1.05, "hydrostatic_bulk_modulus_GPa": 17.7}, "ground_state": {"method": "r²SCAN+rVV10", "program": "dft", "energy_above_hull_meV_per_atom": 6, "band_gap_eV": 6.18, "magnetic_order": "none"}, "notes_on_the_results": {"notes": ["With 2% less and more volume (steps of 0.02 in ln V), and the shape and atoms relaxed, the pressure changes by +0.39 and −0.32 GPa, which is a bulk modulus of 17.7 GPa. Each 1% of volume changes a by 0.38%, b by 0.40% and c by 0.23%, and the angles too.", "The r²SCAN+rVV10 gap changes by −23 meV when squeezed and by +22 meV when stretched, so dE/d ln V is 1.12 eV and dE/dP is −63.4 meV per GPa.", "The least direct gap changes by −21 meV when squeezed and by +21 meV when stretched, so its dE/d ln V is 1.05 eV and its dE/dP is −59.3 meV per GPa.", "The remaining notes are on the crystal's structure and ground state.", "The crystal's relaxation began in space group P1 with 15 atoms in the primitive cell, and ended within 0.03 Å of the higher symmetry of space group C2."]}, "run_times": {"this_property": ["r²SCAN+rVV10 relaxation in a fixed cell, 11 runs (15 atoms, 192 k-points): from 22 s (2 steps) to 56 s (6 steps) on 16 vCPUs (AMD EPYC), summing to 7.5 min.", "r²SCAN+rVV10 single point with band energies, 3 runs (15 atoms, 60 k-points, bands at 94 k-points): 14 to 16 s each on 16 vCPUs (AMD EPYC), summing to 46 s.", "Together these used 2.2 vCPU-hours."]}}